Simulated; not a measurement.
{"formula": "Zn4TeSe3", "space_group": "P-43m", "property": "point defect", "of": {"defect": "interstitial H"}, "method": {"name": "HSE06 supercell at one k-point, with the atoms relaxed from where r²SCAN+rVV10 left them after a search in PBEsol, and corrected for its size, with r²SCAN+rVV10's changes of energy in a larger supercell of 96 atoms", "program": "VASP 6.6.1, with our DFT code for the band gap and the permittivities, and pydefect 0.10.1 for the correction", "known_error": "Hydrogen's levels were 0.09 eV from measured ones on average in eight semiconductors; those tests had no larger supercell and no relaxation in the hybrid."}, "notes": ["Charges from +1 to −1 were calculated, in a supercell of 48 atoms whose images lie 10.0 Å apart. There, at one mean-value k-point, away from Γ, VASP relaxed 14 defect structures with PBEsol, and then, with r²SCAN+rVV10, the best at each charge that the defect held. A relaxation stops, often at its first step in the second functional, once it is predicted to gain under 4 meV more in the first or 8 meV in the second, and that gain is counted. One that runs out of steps may have up to 50 meV left. The size correction (after Kumagai and Oba) uses a static permittivity of 9.7.", "Only its likeliest places were calculated, so a lower one may have been missed. Only the nearest neighbours are listed, so longer bonds may be left out.", "The remaining notes are on the crystal's structure and ground state.", "The gap in r²SCAN+rVV10 is typically 20 to 30% too narrow, by our tests.", "With spin–orbit coupling a gap in r²SCAN+rVV10 is usually too narrow, so it needn't be nearer the real one than the gap without."], "structure": {"cell": {"a": 5.754}, "sites": [["Zn", "4e", 0.2591, 0.2591, 0.2591], ["Te", "1a", 0, 0, 0], ["Se", "3c", 0, 0.5, 0.5]], "relaxed_in": "r²SCAN+rVV10", "starting_structure": "an ordered model of a disordered alloy, made by putting other elements into a structure from the Materials Project or the Crystallography Open Database and relaxing it with the learned potential PET-OMat"}, "values": {"host_band_gap_eV": 2.13, "stable_charges": [1, -1], "transition_levels": [{"charges": "+1/-1", "above_valence_band_eV": 1.34, "below_conduction_band_eV": 0.79}]}, "ground_state": {"method": "r²SCAN+rVV10", "program": "our DFT code", "energy_above_hull_meV_per_atom": 20, "magnetic_order": "none"}, "notes_on_the_results": {"notes": ["VASP then relaxed the perfect cell and four of the defect's structures in HSE06, on the same lattice but without dispersion forces. The perfect cell's atoms hardly moved. The valence-band top is the perfect cell's highest level, moved by r²SCAN's step from its k-point to the true top, and the gap of 2.1 eV is HSE06's by our DFT code. These values leave out spin–orbit coupling, which narrows the ground state's gap by 0.17 eV.", "With r²SCAN+rVV10, VASP also relaxed the states that are stable or nearly so in a larger supercell, of 96 atoms whose images lie 14.1 Å apart, and corrected them likewise. That changed their energies by 0.00 eV at +1, −0.02 eV at 0 and −0.04 eV at −1. HSE06 wasn't run in that cell, and its energies at those charges are given the same changes.", "As the Fermi level rises through the gap, the defect's charge goes from +1 to −1. (+1/−1) lies 1.34 eV above the valence-band top and 0.79 eV below the conduction-band bottom. It takes more than one electron at once (negative U), and there the charge 0 lies 0.69 eV higher.", "Counting from the valence-band top, the study from r²SCAN+rVV10's energies, in the same gap, has (+1/−1) at 1.21 eV.", "At a charge of +1, it has 1 Se at 1.49 Å, and one Zn atom has moved 0.7 Å away from it. At a charge of −1, it has 2 Zn at 1.81 Å.", "The defect's own relaxation in HSE06 gained 0.01 eV at +1, 0.03 eV at 0 and 0.01 eV at −1.", "From H₂ gas at 1000 K and 1 bar, whatever else that would form, H⁺ costs 0.90 eV with the Fermi level at the valence-band top."]}, "run_times": {"this_property": ["Our DFT code, r²SCAN single point, 2 runs (8 atoms): 8 s (54 k-points) and 8 s (256 k-points) on 4 vCPUs (AMD EPYC).", "Our DFT code, r²SCAN single point with band energies, 3 runs (8 atoms): from 7 s (54 k-points, bands at 3 k-points) to 10 s (54 k-points, bands at 36 k-points) on 4 vCPUs (AMD EPYC), summing to 25 s.", "Our DFT code, HSE06 single point (8 atoms, 54 k-points): 17 s on 16 vCPUs (AMD EPYC).", "Our DFT code, r²SCAN DFPT Γ-point phonons, permittivity and Born charges with their ground state (8 atoms, 5×5×5 k-mesh, 7×7×7 k-mesh for the density and further k-points of its own for the field's response): 40 s on 16 vCPUs (AMD EPYC).", "pydefect, finite-size charge corrections, 22 runs: 2 to 3 s each on 4 vCPUs, summing to 55 s.", "Its runs, timed or not, include those on the perfect crystal, and the semilocal search for the defect's structures."]}}